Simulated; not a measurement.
{"formula": "Li2ZrO3", "space_group": "C2/c", "property": "relaxed structure and ground state", "method": {"name": "BLYP", "program": "dft", "in_general": "The crystal is relaxed with density functional theory in a plane-wave PAW code, using BLYP, a GGA functional, with spin. DFT starts from a learned potential's guess (PET-MAD or PET-OMat) where that lies near the starting structure, and from the starting structure too where the guess goes far. A few collinear magnetic orders are tried wherever a moment survives, and the relaxation keeps the starting symmetry unless such an order lowers it. All this is at 0 K, for perfectly ordered crystals, without zero-point energy, spin–orbit coupling, a Hubbard U or long-range dispersion forces."}, "structure": {"cell": {"a": 5.637, "b": 9.081, "c": 5.593, "beta": 114.97}, "sites": [["Li", "4e", 0, 0.2329, 0.25], ["Li", "4e", 0, 0.9252, 0.25], ["Zr", "4e", 0, 0.5891, 0.25], ["O", "4c", 0.25, 0.25, 0], ["O", "8f", 0.2265, 0.425, 0.527]], "relaxed_in": "BLYP", "starting_structure": "a calculated one from the Materials Project", "before_relaxation": {"space_group": "C2/c", "cell": {"a": 5.349, "b": 9.029, "c": 5.385, "beta": 111.78}, "sites": [["Li", "4e", 0, 0.2403, 0.25], ["Li", "4e", 0, 0.9242, 0.25], ["Zr", "4e", 0, 0.5913, 0.25], ["O", "4c", 0.25, 0.25, 0], ["O", "8f", 0.2321, 0.4241, 0.5117]]}}, "values": {"volume_Å3_per_atom": 10.81, "density_g_per_cm3": 3.92, "formation_energy_eV_per_atom": -2.899, "band_gap_eV": 3.98, "least_direct_gap_eV": 3.98, "magnetic_order": "none"}, "notes_on_the_results": {"notes": ["Relaxed Li₂ZrO₃: space group C2/c, 12 atoms in the primitive cell, 10.81 Å³ per atom, 3.92 g/cm³", "Neighbours: Li1 has 6 O (2 at 2.09, 2 at 2.32 and 2 at 2.37 Å) [LiO₆ octahedron, uneven bonds, angles 82 to 100°]. Li2 has 6 O (2 at 2.04, 2 at 2.19 and 2 at 2.61 Å) [LiO₆ octahedron, uneven bonds, angles 83 to 97°]. Zr has 6 O (2 at 2.10, 2 at 2.13 and 2 at 2.14 Å) [ZrO₆ octahedron, angles 82 to 93°]. O1 has 2 Zr at 2.10 Å and 4 Li (2 at 2.19 and 2 at 2.37 Å). O2 has 4 Li (3 at 2.04 to 2.32 and 1 at 2.61 Å) and 2 Zr at 2.13 and 2.14 Å. The shortest Li–Li distance is 2.79 Å, Li–Zr 3.02 Å and Zr–Zr 3.23 Å.", "Formation energy: −2.899 eV per atom, from bcc Li (space group Im-3m), hcp Zr (space group P6_3/mmc) and O₂ molecules.", "Magnetism: no moments survive from a start with parallel spins.", "Band gap (BLYP): 3.98 eV, direct, at the zone-boundary point k = (0, 1, 0). Here k is in the reciprocal axes of the conventional cell."]}, "run_times": {"this_calculation": ["BLYP single point, 2 runs (12 atoms): 5 s (84 k-points, spin-polarised) and 6 s (294 k-points) on 4 vCPUs (AMD EPYC).", "BLYP relaxation (12 atoms, 84 k-points, 8 steps): 8 s on 4 vCPUs (AMD EPYC).", "BLYP single point with band energies, 2 runs (12 atoms, 84 k-points): 3 s (bands at 5 k-points) and 6 s (bands at 152 k-points) on 4 vCPUs (AMD EPYC).", "Together these used 1.9 vCPU-minutes."]}}